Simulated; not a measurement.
{"formula": "CaCrP2O7", "space_group": "P-1", "property": "magnetic ground state among collinear orders", "method": {"name": "r²SCAN+U (U = 1 eV on Cr)", "program": "dft", "known_error": "On oxides and halides with a U in our tests, it told rightly whether a magnet has a net moment or is an antiferromagnet in 158 of 184, missed measured ordered moments by 0.3 μB on average, and gave an order to 10 of 11 that really have none."}, "notes": ["The moments are spins alone, and a site's is that within a sphere whose radius is about 0.4 of its atom's shortest bond.", "In our tests on oxides, the gap in r²SCAN with a U missed measured ones by 0.5 eV on average, and was about as often too wide as too narrow."], "caution": "Some of these results are doubtful; see the notes after them.", "structure": {"cell": {"a": 6.239, "b": 6.467, "c": 7.06, "alpha": 82.68, "beta": 88.43, "gamma": 68.1}, "sites": [["Ca", "2i", 0.2151, 0.2638, 0.3826], ["Cr", "2i", 0.231, 0.8853, 0.8359], ["P", "2i", 0.2639, 0.7747, 0.374], ["P", "2i", 0.332, 0.3491, 0.8821], ["O", "2i", 0.103, 0.9881, 0.2536], ["O", "2i", 0.1459, 0.6206, 0.4586], ["O", "2i", 0.1639, 0.591, 0.8712], ["O", "2i", 0.2476, 0.1985, 0.7831], ["O", "2i", 0.3867, 0.8497, 0.5187], ["O", "2i", 0.4257, 0.2486, 0.0851], ["O", "2i", 0.4479, 0.6308, 0.2345]], "relaxed_in": "r²SCAN+U (U = 1 eV on Cr)", "starting_structure": "a measured one from the Crystallography Open Database"}, "values": {"magnetic_order": "antiferromagnetic", "kind_of_order_is_decided_in_this_method": true, "net_moment_μB_per_formula_unit": 0.0, "site_moments_μB": {"Cr": [3.11, -3.11]}, "list_of_orders": [{"order": "the ground state's order (spins opposed in all of the Cr–Cr pairs at 3.63 Å, all at 4.88 Å, all at 5.15 Å and none at 5.36 Å)", "energy_meV_per_magnetic_atom": -9.2}, {"order": "spins opposed in all of the Cr–Cr pairs at 3.63 Å, none at 4.88 Å, none at 5.15 Å and none at 5.36 Å", "energy_meV_per_magnetic_atom": -9.1}, {"order": "spins opposed in all of the Cr–Cr pairs at 3.63 Å, all at 4.88 Å, all at 5.15 Å and all at 5.36 Å", "energy_meV_per_magnetic_atom": -8.7}, {"order": "spins opposed in all of the Cr–Cr pairs at 3.63 Å, none at 4.88 Å, none at 5.15 Å and all at 5.36 Å", "energy_meV_per_magnetic_atom": -8.6}, {"order": "parallel spins", "energy_meV_per_magnetic_atom": 0}]}, "ground_state": {"method": "r²SCAN+U", "program": "dft", "energy_above_hull_meV_per_atom": 15}, "notes_on_the_results": {"notes": ["By their coarse meshes of k-points, the list's energies can be several meV off.", "Spins are opposed in all of the Cr–Cr pairs at 3.63 Å and in all at 4.88 Å. The spins form (001) layers 2.3 to 4.7 Å apart, two up and two down.", "This is the lowest state found from 16 collinear starts. The list's distances and energies, per Cr, are from rougher runs with fewer k-points, on the structure relaxed from parallel spins. With the full k-points, and relaxed only where that promised a gain, this state lies 9.2 meV per Cr below parallel spins. The list leaves out further states, from −8.5 up.", "The electrons with a U may settle in several states, and this is the lowest that a search found in this cell."]}}